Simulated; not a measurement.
{"formula": "MgCo6AsP3", "space_group": "P-6m2", "property": "relaxed structure and formation energy", "method": {"name": "r²SCAN", "program": "dft", "known_error": "On magnetic metals in our tests, it missed measured formation enthalpies by 0.08 eV per atom and volumes by 2% on average. Its competing phases and elements may have used any of our builds. Put on one zero, their energies agreed within 0.13 meV per atom in nine of ten, but about one magnetic run in fifty ended in another state."}, "notes": ["A learned potential took the relaxation's first steps, and DFT finished it. No distortion of lower symmetry was looked for, except any that an order of spins or orbitals brings, so the crystal may be unstable against one.", "The hull is built from a list of measured and predicted phases of these elements, in the same method. Most of those were relaxed by a learned potential and then loosely by DFT, which in a few left the potential's cell as it was.", "In our tests the cohesive energies of 22 transition metals missed by 0.4 eV per atom on average, and a compound carries its elements' errors in proportion.", "The states at the Fermi level are averaged over about 0.1 eV.", "A label such as Co1 counts that element's sites, in the structure's order.", "Our list of phases has no other structure of this formula, so none was compared.", "r²SCAN puts the magnetic metals Cr, Fe and Co too low in energy beside many of their compounds, so one that has been made can seem unstable, most of all where that element is among its competing phases. In our tests, the formation energies of CoSb, Co₂P, Zr₂Co, HfCo₂, FeGe, FeSi and Cr₃Si lay about 0.1 to 0.2 eV per atom above measured ones, but those of Pt's alloys with Cr or Fe (CrPt₃, FePt, FePt₃ and Fe₃Pt) lay about as far below.", "r²SCAN can give a metal moments that are too large, or that the real one lacks, and can choose the wrong order."], "caution": "Some of these results are doubtful; see the notes after them.", "values": {"formation_energy_eV_per_atom": -0.41, "energy_above_hull_meV_per_atom": 90, "cohesive_energy_eV_per_atom": 4.33, "band_gap_eV": 0.0, "states_at_fermi_level_per_eV_per_atom": 0.41, "unenhanced_sommerfeld_coefficient_mJ_per_K2_per_mol_of_atoms": 0.96, "density_g_per_cm3": 7.1, "volume_Å3_per_atom": 11.61, "magnetic_order": "antiferromagnetic", "kind_of_order_is_decided_in_this_method": true, "net_moment_μB_per_formula_unit": 0.0, "dimensions_of_bonding": 3, "is_polar": false, "nearest_neighbours_Å": {"Co–P": 2.17, "Co–As": 2.33, "Mg–P": 2.71}, "neighbours": {"Mg": "6 P at 2.71 Å and 6 Co at 2.79 Å [MgP₆ trigonal prism]", "Co1": "4 P at 2.32 Å, 1 As at 2.36 Å and 6 Co (2 at 2.52 and 4 at 2.68 Å)", "Co2": "2 P at 2.17 Å, 2 As at 2.33 Å, 6 Co (4 at 2.68 and 2 at 2.77 Å) and 2 Mg at 2.79 Å [CoP₂As₂ tetrahedron, angles 93 to 115°]", "As": "9 Co (6 at 2.33 and 3 at 2.36 Å)", "P": "6 Co (2 at 2.17 and 4 at 2.32 Å) and 2 Mg at 2.71 Å"}, "shortest_distances_of_other_pairs_Å": {"Mg–Mg": 3.38}, "lowest_mixture_of_other_formulas": [{"formula": "Co2P", "space_group": "Fm-3m", "share_of_atoms": 0.75, "formation_energy_eV_per_atom": -0.455, "structure_is_by_analogy": true}, {"formula": "Mg3As2", "space_group": "Ia-3", "share_of_atoms": 0.142, "formation_energy_eV_per_atom": -0.794, "structure_is_from": "the Materials Project"}, {"formula": "MgCo6P4", "space_group": "P-6m2", "share_of_atoms": 0.062, "formation_energy_eV_per_atom": -0.538, "structure_is_from": "the Materials Project"}, {"formula": "CoAs3", "space_group": "Im-3", "share_of_atoms": 0.045, "formation_energy_eV_per_atom": -0.285, "structure_is_from": "the Materials Project"}], "energy_above_that_mixture_meV_per_atom": 90}, "structure": {"cell": {"a": 6.605, "c": 3.38}, "sites": [["Mg", "1a", 0, 0, 0], ["Co", "3j", 0.5395, 0.4605, 0], ["Co", "3k", 0.1937, 0.8063, 0.5], ["As", "1c", "1/3", "2/3", 0], ["P", "3k", 0.815, 0.185, 0.5]], "relaxed_in": "r²SCAN", "before_relaxation": {"source": "a calculated one from the Open Quantum Materials Database", "space_group": "P-6m2", "cell": {"a": 6.649, "c": 3.358}, "sites": [["Mg", "1a", 0, 0, 0], ["Co", "3j", 0.5391, 0.4609, 0], ["Co", "3k", 0.1921, 0.8079, 0.5], ["As", "1c", "1/3", "2/3", 0], ["P", "3k", 0.8127, 0.1873, 0.5]]}}, "notes_on_the_results": {"notes": ["Through its 6 P, Mg shares faces with 2 Mg, edges with 12 Co, and corners with 12 Co. Through its 1 As and 4 P, Co1 shares edges with 2 Mg and 8 Co, and corners with 4 Mg and 12 Co (Co–As/P–Co 120 to 133°). Through its 2 As and 2 P, Co2 shares edges with 2 Mg and 6 Co, and corners with 14 Co (Co–As/P–Co 93 to 140°).", "The formation energy is relative to hcp Mg, ferromagnetic fcc Co (lower in r²SCAN than its usual form), black As (not its usual form) and black P (measured enthalpies usually start from red P or else from white P, which lies higher).", "The Co₂P in the mixture lies 50 meV per atom below a measured form, which is in space group Pnma (COD 9009202).", "A non-collinear magnetic order, of which none was calculated, is likely to be lower."]}, "run_times": {"relaxation_and_ground_state": ["The learned potential PET-OMat, first guess at the structure, which DFT may not use (11 atoms): 8 s on 4 vCPUs (AMD EPYC).", "r²SCAN single point, 12 runs (11 atoms): from 19 s (297 k-points, light settings) to 62 s (297 k-points, spin-polarised, light settings) on 4 vCPUs (Intel Xeon), summing to 7.2 min.", "r²SCAN single point, 9 runs (spin-polarised): from 21 s (22 atoms, 162 k-points, light settings) to 1.9 min (22 atoms, 512 k-points) on 16 vCPUs (Intel Xeon), summing to 6.8 min.", "r²SCAN relaxation, 2 runs (spin-polarised): 27 s (11 atoms, 396 k-points, 5 steps) and 3.4 min (22 atoms, 512 k-points, 4 steps) on 16 vCPUs (Intel Xeon).", "r²SCAN single point, with its SCF unconverged (11 atoms, 297 k-points, spin-polarised, light settings): 11 min on 4 vCPUs (Intel Xeon).", "r²SCAN single point, 2 runs (11 atoms, 297 k-points, spin-polarised, light settings): 68 s to 2.0 min each on 16 vCPUs (Intel Xeon).", "r²SCAN single point with band energies (22 atoms, 512 k-points, bands at 153 k-points, spin-polarised): 4.1 min on 16 vCPUs (Intel Xeon).", "Together these used 6.0 vCPU-hours."]}}